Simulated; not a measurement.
{"formula": "Ti2NiPtGe2", "space_group": "Pm", "property": "spin–orbit splittings at the band edges", "method": {"name": "r²SCAN with spin–orbit coupling", "program": "dft", "known_error": "In our tests on 11 semiconductors with no atom heavier than tellurium, r²SCAN's split-off energies were typically 5% under the measured ones (in Carrier and Wei, arXiv:cond-mat/0403409), while its gaps are usually too narrow, and its spin splittings have had only one test against measurement (Sakano et al., arXiv:1205.3005)."}, "notes": ["The bands, and so the gap, were made self-consistent with spin–orbit coupling, with no atom moved.", "Coordinates of k are in the reciprocal axes of the conventional cell.", "The remaining notes are on the crystal's structure and ground state.", "In an intermetallic compound, boride, carbide or silicide of a transition metal, the gap in r²SCAN can be too wide as well as too narrow."], "values": {"r²SCAN_gap_without_the_coupling_eV": 0.58, "r²SCAN_gap_with_the_coupling_eV": 0.48, "valence_top_at": "Γ", "conduction_bottom_at": "near k = (0.5, 0.48, −0.5)", "valence_spin_splitting_meV": 0, "valence_spin_splitting_coefficient_α_eV_Å": "under 0.05", "conduction_spin_splitting_meV": 8, "conduction_spin_splitting_coefficient_α_eV_Å": 0.13}, "structure": {"cell": {"a": 7.11, "b": 4.085, "c": 13.583, "beta": 99.67}, "sites": [["Ti", "1a", 0, 0, 0], ["Ti", "1a", 0.239, 0, 0.7487], ["Ti", "1a", 0.4857, 0, 0.4847], ["Ti", "1a", 0.7517, 0, 0.2477], ["Ti", "1b", 0.2315, 0.5, 0.2454], ["Ti", "1b", 0.4762, 0.5, 0.992], ["Ti", "1b", 0.737, 0.5, 0.7437], ["Ti", "1b", 0.9869, 0.5, 0.4853], ["Ni", "1a", 0.0544, 0, 0.184], ["Ni", "1a", 0.2985, 0, 0.9328], ["Ni", "1a", 0.8025, 0, 0.4277], ["Ni", "1b", 0.2992, 0.5, 0.4263], ["Pt", "1a", 0.5477, 0, 0.6777], ["Pt", "1b", 0.0501, 0.5, 0.679], ["Pt", "1b", 0.5521, 0.5, 0.1826], ["Pt", "1b", 0.8016, 0.5, 0.9341], ["Ge", "1a", 0.1158, 0, 0.3679], ["Ge", "1a", 0.3542, 0, 0.1175], ["Ge", "1a", 0.6021, 0, 0.8713], ["Ge", "1a", 0.8596, 0, 0.6073], ["Ge", "1b", 0.1219, 0.5, 0.8725], ["Ge", "1b", 0.3578, 0.5, 0.6065], ["Ge", "1b", 0.616, 0.5, 0.3731], ["Ge", "1b", 0.8767, 0.5, 0.1249]], "relaxed_in": "r²SCAN", "starting_structure": "a calculated one from the Open Quantum Materials Database"}, "ground_state": {"method": "r²SCAN", "program": "dft", "energy_above_hull_meV_per_atom": 23, "magnetic_order": "none"}, "notes_on_the_results": {"notes": ["Without the coupling, neither edge is a threefold level that lies clear of the other bands, so no split-off energy is given.", "Spins at the valence edge: the band's two branches lie within 1 meV of each other. Near Γ they have no splitting that is linear in k, or one with a coefficient under 0.05 eV Å. The fit gives about 0.016, which is too small to be resolved here.", "Spins at the conduction edge: the band's two branches lie 8.3 meV apart. The edge lies 0.032 Å⁻¹ from the zone-boundary point k = (0.5, 0.5, −0.5), where time reversal makes them meet, and 1.4 meV lower than the band there. Near that point they part by 2αk, with a linear coefficient α of 0.13 eV Å along [0 1 0], 0.09 roughly along [3 0 −1], and next to nothing at right angles to both. The spins turn the opposite way to k as k goes round the point, in Dresselhaus's pattern. Their component along any one axis makes up at most 65% of their squared length, with each direction of k weighted by its splitting squared. Rashba's pattern makes up 8% of the spins' squared length, with the same weights."]}, "run_times": {"this_property": ["r²SCAN+SOC single point with band energies (24 atoms, 40 k-points, with a search for the band edges over many further k-points): 5.7 min on 16 vCPUs (Intel Xeon)."]}}